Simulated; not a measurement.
{"formula": "CaSiTeO6", "space_group": "P312", "property": "phonon spectrum", "method": {"name": "harmonic phonons by finite displacements in r²SCAN", "program": "The DFT code for the forces and phonopy 4.13 for the interpolation, with our own scripts for the force constants and sums", "known_error": "In our tests of r²SCAN on insulators without moments, the highest optical frequency at Γ, without any longitudinal shift, was typically 1.3% from the measured one (91 crystals) and the entropy at 298 K 1.2% (62), with nine in ten within about 6 and 4%, but one soft polar mode was 30% too low."}, "notes": ["The force constants are from frozen waves at 8 distinct wavevectors, on a superlattice that is at least 14 Å across.", "The LO–TO splitting is from Born charges and ε∞ found by perturbation theory with r²SCAN.", "The optical frequencies at Γ are without the shift of the longitudinal modes.", "The sums over the modes are given whether or not the crystal survives to each temperature, and leave out anharmonicity and thermal expansion.", "An instability between the calculated wavevectors could be missed, as could a weak one to a uniform strain.", "The Debye temperature is that of a Debye spectrum with the same mean frequency, and can lie far from the usual one, which rests on the sound waves.", "The dispersion's lines are in the reciprocal axes of the conventional cell, and run from Γ up to the wave that doubles the primitive cell. A point with * is interpolated, which is least sure for the lowest branches, and can make a real mode imaginary. At ζ = 0 the longitudinal modes have their shift for that direction.", "The values leave out spin–orbit coupling.", "The remaining notes are on the crystal's structure and ground state.", "The gap in r²SCAN is typically 20 to 30% too narrow, by our tests."], "values": {"has_imaginary_modes": false, "highest_frequency_cm-1": 827, "optical_frequencies_at_gamma_cm-1": [194, 194, 213, 237, 275, 275, 358, 358, 364, 385, 475, 475, 514, 514, 577, 577, 635, 642, 642, 698, 715, 744, 755, 755], "highest_longitudinal_frequency_at_gamma_cm-1": 827, "frequencies_at_zone_boundary_cm-1": {"A": [78, 78, 123, 176, 176, 242, 258, 258, 295, 360, 368, 368, 372, 472, 472, 517, 517, 580, 580, 643, 643, 650, 696, 747, 751, 751, 824], "L": [91, 108, 182, 184, 197, 218, 261, 277, 281, 328, 348, 367, 369, 453, 510, 522, 526, 598, 613, 641, 669, 683, 718, 725, 739, 762, 767], "M": [95, 128, 156, 178, 201, 226, 256, 278, 289, 342, 349, 362, 373, 451, 484, 523, 527, 594, 603, 652, 665, 697, 720, 722, 753, 764, 782]}, "dispersion_cm-1": {"(ζ, 0, 0)": {"ζ = 0": [0, 0, 0, 194, 213, 213, 237, 275, 278, 358, 364, 385, 390, 475, 486, 514, 515, 577, 635, 637, 642, 698, 715, 744, 745, 755, 807], "ζ = 1/4*": [56, 89, 153, 171, 199, 211, 229, 278, 283, 348, 362, 370, 399, 461, 476, 522, 527, 574, 627, 643, 654, 706, 709, 735, 750, 754, 800], "ζ = 1/2": [95, 128, 156, 178, 201, 226, 256, 278, 289, 342, 349, 362, 373, 451, 484, 523, 527, 594, 603, 652, 665, 697, 720, 722, 753, 764, 782]}, "(ζ, ζ, 0)": {"ζ = 0": [0, 0, 0, 194, 213, 213, 237, 275, 278, 358, 364, 385, 390, 475, 486, 514, 515, 577, 635, 637, 642, 698, 715, 744, 745, 755, 807], "ζ = 1/3*": [123, 145, 169, 171, 186, 226, 260, 267, 277, 336, 341, 374, 398, 444, 478, 518, 538, 584, 591, 644, 696, 705, 713, 723, 752, 765, 768], "ζ = 1/2": [95, 128, 156, 178, 201, 226, 256, 278, 289, 342, 349, 362, 373, 451, 484, 523, 527, 594, 603, 652, 665, 697, 720, 722, 753, 764, 782]}, "(0, 0, ζ)": {"ζ = 0": [0, 0, 0, 194, 194, 230, 275, 275, 275, 358, 358, 385, 385, 475, 475, 514, 514, 577, 577, 642, 642, 646, 698, 744, 755, 755, 827], "ζ = 1/4*": [55, 60, 88, 186, 187, 235, 262, 267, 285, 360, 368, 372, 380, 467, 480, 514, 516, 573, 583, 638, 646, 648, 698, 745, 753, 754, 826], "ζ = 1/2": [78, 78, 123, 176, 176, 242, 258, 258, 295, 360, 368, 368, 372, 472, 472, 517, 517, 580, 580, 643, 643, 650, 696, 747, 751, 751, 824]}}, "density_of_states": {"bin_width_cm-1": 50, "percent_of_modes": [0, 3, 5, 9, 7, 9, 5, 9, 2, 6, 7, 4, 7, 6, 11, 8, 1]}, "mean_frequency_cm-1": 449, "mean_frequency_by_element_cm-1": {"Ca": 208, "Si": 493, "Te": 267, "O": 512}, "debye_temperature_of_the_mean_frequency_K": 861, "widest_gap_cm-1": 31, "branch_groups": [{"branches": 9, "range_cm-1": [0, 295], "kinetic_energy_percent": {"O": 38, "Ca": 32, "Te": 24}}, {"branches": 4, "range_cm-1": [319, 408], "kinetic_energy_percent": {"O": 79, "Si": 11}}, {"branches": 4, "range_cm-1": [439, 562], "kinetic_energy_percent": {"O": 78, "Si": 15}}, {"branches": 10, "range_cm-1": [571, 827], "kinetic_energy_percent": {"O": 83, "Si": 14}}], "zero_point_energy_meV_per_atom": 83.5, "vibrational_free_energy_meV_per_atom": {"50 K": 83, "100 K": 83, "200 K": 77, "298 K": 65, "600 K": -4, "1000 K": -149}, "vibrational_entropy_J_per_K_mol_atoms": {"50 K": 0.6, "100 K": 2.9, "200 K": 8.8, "298 K": 14.6, "600 K": 28.5, "1000 K": 40.3}, "isochoric_heat_capacity_J_per_K_mol_atoms": {"50 K": 1.6, "100 K": 5.3, "200 K": 12.2, "298 K": 16.8, "600 K": 22.3, "1000 K": 23.9}, "isochoric_specific_heat_at_298_K_J_per_g_K": 0.519, "mean_on_site_force_constant_N_per_m": {"Ca": 115, "Si": 464, "Te": 832, "O": 284}, "rms_displacement_along_one_axis_at_298_K_Å": {"Ca": 0.079, "Si": 0.063, "Te": 0.056, "O": 0.074}, "rms_displacement_along_one_axis_at_0_K_Å": {"Ca": 0.047, "Si": 0.041, "Te": 0.028, "O": 0.052}, "rms_displacement_by_axis_at_298_K_Å": {"Ca": {"c": 0.071, "perpendicular to c": 0.083}, "Si": {"c": 0.073, "perpendicular to c": 0.057}, "Te": {"c": 0.066, "perpendicular to c": 0.05}, "O": {"c": 0.08, "perpendicular to c": 0.071}}}, "structure": {"cell": {"a": 4.921, "c": 5.077}, "sites": [["Ca", "1a", 0, 0, 0], ["Si", "1d", "1/3", "2/3", 0.5], ["Te", "1f", "2/3", "1/3", 0.5], ["O", "6l", 0.019, 0.3848, 0.7034]], "relaxed_in": "r²SCAN", "starting_structure": "a calculated one, made by putting other elements into a structure from the Materials Project or the Crystallography Open Database and relaxing it with the learned potential PET-OMat"}, "ground_state": {"method": "r²SCAN", "program": "dft", "energy_above_hull_meV_per_atom": 10, "magnetic_order": "none"}, "notes_on_the_results": {"notes": ["The zone's boundary is listed only where a wave doubles the cell. The softest mode there has 52% of its kinetic energy on Te, 37% on O and 11% on Si, and moves the atoms mostly perpendicular to c."]}, "run_times": {"this_property": ["r²SCAN single point, 57 runs: from 9 s (9 atoms, 96 k-points) to 30 s (27 atoms, 32 k-points) on 4 vCPUs, summing to 16 min.", "r²SCAN single point, 33 runs (54 atoms, 16 k-points): 12 to 33 s each on 16 vCPUs, summing to 8.8 min.", "r²SCAN DFPT permittivity and Born charges with their ground state (9 atoms, 96 k-points, further k-points of its own for the field's response): 17 s on 4 vCPUs (AMD EPYC).", "phonopy, phonon spectrum and thermal properties from given force constants (9 atoms): 4 s on 4 vCPUs (Intel Xeon).", "phonopy, phonon density of states from given force constants (9 atoms): 3 s on 4 vCPUs (Intel Xeon).", "phonopy, phonon dispersion from given force constants (9 atoms): 3 s on 4 vCPUs (Intel Xeon).", "Together these used 3.4 vCPU-hours."]}}